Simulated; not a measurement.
{"formula": "RbKCd2P2", "space_group": "P-3m1", "property": "phonon spectrum", "method": {"name": "harmonic phonons by finite displacements in r²SCAN+rVV10", "program": "The DFT code for the forces and phonopy 4.13 for the interpolation, with our own scripts for the force constants and sums", "known_error": "In our tests of r²SCAN on insulators without moments, the highest optical frequency at Γ, without any longitudinal shift, was typically 1.3% from the measured one (91 crystals) and the entropy at 298 K 1.2% (62), with nine in ten within about 6 and 4%, but one soft polar mode was 30% too low."}, "notes": ["The force constants are from frozen waves at 4 distinct wavevectors, on a superlattice that is at least 8 Å across.", "The LO–TO splitting is from Born charges and ε∞ found by perturbation theory with r²SCAN.", "The optical frequencies at Γ are without the shift of the longitudinal modes.", "On a superlattice under 10 Å across the displacements may be off by 5% or more, since it has few of the long waves on which they rest.", "The sums over the modes are given whether or not the crystal survives to each temperature, and leave out anharmonicity and thermal expansion.", "An instability between the calculated wavevectors could be missed, as could a weak one to a uniform strain.", "The Debye temperature is that of a Debye spectrum with the same mean frequency, and can lie far from the usual one, which rests on the sound waves.", "The dispersion's lines are in the reciprocal axes of the conventional cell, and run from Γ up to the wave that doubles the primitive cell. A point with * is interpolated, which is least sure for the lowest branches, and can make a real mode imaginary. At ζ = 0 the longitudinal modes have their shift for that direction. On a superlattice under 10 Å across, a low mode with * can be off by half or more, as one was in our test of HfVGe."], "caution": "The crystal's structure or ground state is in some doubt; see the notes after the results.", "structure": {"cell": {"a": 4.393, "c": 10.134}, "sites": [["Rb", "1a", 0, 0, 0], ["K", "1b", 0, 0, 0.5], ["Cd", "2d", "1/3", "2/3", 0.2606], ["P", "2d", "1/3", "2/3", 0.7409]], "relaxed_in": "r²SCAN+rVV10", "starting_structure": "a calculated one from the Alexandria database"}, "values": {"has_imaginary_modes": false, "highest_frequency_cm-1": 320, "optical_frequencies_at_gamma_cm-1": [50, 50, 65, 68, 68, 100, 103, 103, 108, 138, 148, 275, 275, 277, 277], "highest_longitudinal_frequency_at_gamma_cm-1": 319, "frequencies_at_zone_boundary_cm-1": {"A": [32, 32, 32, 32, 43, 48, 72, 72, 102, 103, 103, 118, 148, 172, 276, 276, 276, 276], "M": [51, 56, 64, 69, 78, 86, 90, 93, 98, 104, 113, 133, 142, 155, 300, 301, 312, 314], "L": [59, 61, 63, 70, 70, 77, 93, 95, 100, 104, 111, 133, 144, 154, 300, 301, 313, 313]}, "dispersion_cm-1": {"(ζ, 0, 0)": {"ζ = 0": [0, 0, 0, 50, 50, 65, 68, 68, 100, 103, 106, 108, 138, 148, 275, 277, 277, 320], "ζ = 1/8*": [24, 25, 49, 53, 60, 68, 69, 78, 98, 103, 105, 108, 127, 143, 279, 280, 292, 320], "ζ = 1/4*": [42, 47, 56, 59, 69, 80, 86, 95, 102, 103, 107, 110, 122, 140, 288, 289, 307, 318], "ζ = 3/8*": [51, 53, 63, 69, 69, 84, 91, 93, 100, 104, 113, 130, 132, 148, 296, 297, 312, 316], "ζ = 1/2": [51, 56, 64, 69, 78, 86, 90, 93, 98, 104, 113, 133, 142, 155, 300, 301, 312, 314]}, "(ζ, ζ, 0)": {"ζ = 0": [0, 0, 0, 50, 50, 65, 68, 68, 100, 103, 106, 108, 138, 148, 275, 277, 277, 320], "ζ = 1/6*": [53, 54, 55, 69, 69, 85, 86, 93, 103, 104, 109, 115, 122, 139, 291, 292, 309, 317], "ζ = 1/4*": [56, 63, 73, 76, 82, 89, 92, 95, 98, 106, 121, 124, 138, 142, 299, 299, 312, 315], "ζ = 1/3*": [61, 61, 75, 86, 86, 93, 94, 94, 96, 116, 116, 127, 143, 143, 299, 299, 314, 315], "ζ = 1/2": [51, 56, 64, 69, 78, 86, 90, 93, 98, 104, 113, 133, 142, 155, 300, 301, 312, 314]}, "(0, 0, ζ)": {"ζ = 0": [0, 0, 0, 50, 50, 65, 68, 68, 101, 103, 103, 128, 138, 175, 275, 275, 277, 277], "ζ = 1/8*": [8, 8, 12, 49, 49, 64, 68, 68, 101, 103, 103, 126, 140, 174, 275, 275, 277, 277], "ζ = 1/4*": [17, 17, 24, 45, 45, 60, 70, 70, 102, 103, 103, 122, 144, 174, 276, 276, 277, 277], "ζ = 3/8*": [25, 25, 35, 39, 39, 54, 71, 71, 102, 103, 103, 119, 147, 173, 276, 276, 276, 276], "ζ = 1/2": [32, 32, 32, 32, 43, 48, 72, 72, 102, 103, 103, 118, 148, 172, 276, 276, 276, 276]}}, "density_of_states": {"bin_width_cm-1": 20, "percent_of_modes": [0, 2, 11, 16, 20, 15, 8, 6, 0, 0, 0, 0, 0, 1, 10, 11]}, "mean_frequency_cm-1": 139, "mean_frequency_by_element_cm-1": {"Rb": 75, "K": 114, "Cd": 103, "P": 218}, "debye_temperature_of_the_mean_frequency_K": 266, "widest_gap_cm-1": 100, "branch_groups": [{"branches": 14, "range_cm-1": [0, 175], "kinetic_energy_percent": {"Cd": 40, "K": 21, "Rb": 21, "P": 17}}, {"branches": 4, "range_cm-1": [275, 320], "kinetic_energy_percent": {"P": 90, "Cd": 10}}], "zero_point_energy_meV_per_atom": 25.8, "vibrational_free_energy_meV_per_atom": {"50 K": 25, "100 K": 18, "200 K": -7, "298 K": -44, "600 K": -200, "1000 K": -466}, "vibrational_entropy_J_per_K_mol_atoms": {"50 K": 6.7, "100 K": 17.0, "200 K": 31.2, "298 K": 40.4, "600 K": 57.4, "1000 K": 70.0}, "isochoric_heat_capacity_J_per_K_mol_atoms": {"50 K": 11.4, "100 K": 18.1, "200 K": 22.4, "298 K": 23.7, "600 K": 24.6, "1000 K": 24.8}, "isochoric_specific_heat_at_298_K_J_per_g_K": 0.346, "mean_on_site_force_constant_N_per_m": {"Rb": 30, "K": 31, "Cd": 95, "P": 107}, "rms_displacement_along_one_axis_at_298_K_Å": {"Rb": 0.14, "K": 0.138, "Cd": 0.113, "P": 0.13}, "rms_displacement_along_one_axis_at_0_K_Å": {"Rb": 0.053, "K": 0.064, "Cd": 0.043, "P": 0.061}, "rms_displacement_by_axis_at_298_K_Å": {"Rb": {"c": 0.129, "perpendicular to c": 0.145}, "K": {"c": 0.129, "perpendicular to c": 0.142}, "Cd": {"c": 0.125, "perpendicular to c": 0.106}, "P": {"c": 0.178, "perpendicular to c": 0.098}}}, "ground_state": {"method": "r²SCAN+rVV10", "program": "dft", "energy_above_hull_meV_per_atom": 13, "magnetic_order": "none"}, "notes_on_the_results": {"notes": ["The zone's boundary is listed only where a wave doubles the cell. The softest mode there has 51% of its kinetic energy on Cd, 35% on Rb and 13% on P, and moves the atoms mostly perpendicular to c. Rb moves furthest.", "The remaining notes are on the crystal's structure and ground state.", "At its size, the gap in r²SCAN+rVV10 is typically 20 to 40% too narrow, by our tests, and can be under half the real one."]}, "run_times": {"this_property": ["r²SCAN+rVV10 single point (6 atoms, 400 k-points): 30 s on 4 vCPUs (Intel Xeon).", "r²SCAN+rVV10 single point, 25 runs: from 7 s (6 atoms, 400 k-points) to 64 s (12 atoms, 200 k-points) on 16 vCPUs, summing to 11 min.", "r²SCAN DFPT permittivity and Born charges with their ground state (6 atoms, 243 k-points, further k-points of its own for the field's response): 44 s on 16 vCPUs (Intel Xeon).", "phonopy, phonon spectrum and thermal properties from given force constants (6 atoms): 2 s on 4 vCPUs (AMD EPYC).", "phonopy, phonon density of states from given force constants (6 atoms): 2 s on 4 vCPUs (AMD EPYC).", "phonopy, phonon dispersion from given force constants (6 atoms): 1 s on 4 vCPUs (AMD EPYC).", "Together these used 3.0 vCPU-hours."]}}